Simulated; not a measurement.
{"series": "H replaced by F (3/4 for each (1×1) cell), on H-ended (100) faces of the class: group IV", "what_changes": "the material, and with it the slab's cell and thickness", "about": "These values are gathered from the members' own records, and the series may have further members that aren't given here. A pair of members is compared in the methods that have both. The methods disagree on it if two put it in opposite orders, each by more than any stated margin, and it's otherwise too close to tell if one is within that margin. Signs are counted likewise. A percentage is null where the mean size is within the margin. Agreement between methods doesn't show that they're right.", "quantities": [{"quantity": "the mean energy of H(surface) + HF(g) → F(surface) + H₂(g), in eV", "methods_and_checks": ["r²SCAN+rVV10, on the lowest structures that a search on learned potentials and DFT's relaxations found. A mean or a change counts from the starting surface. RPBE, rev-vdW-DF2 and HSE06 are single points on the r²SCAN+rVV10 structures and lattice, and of those only rev-vdW-DF2 has dispersion. The cell keeps the untreated lattice, so a modified layer can be strained. Energies have no zero-point, thermal or spin–orbit terms, and none is a barrier. Against measurements, r²SCAN+rVV10 overbound atoms on metals by a mean 12% of their bonds (28% for halogens), where RPBE erred by 5%, and its shifts of levels were off by 38%. Both missed our marks. No binding energy was checked on a semiconductor."], "members": [{"member": "Ge(100)-(2×1), with one H on each dimer atom, at 4.7 per nm²", "note": "The added atoms lie on the surface, and break none of its back bonds.", "r²SCAN+rVV10": -0.31, "RPBE": -0.23, "rev-vdW-DF2": -0.32, "HSE06": -0.12}, {"member": "Si(100)-(2×1), with one H on each dimer atom, at 5.1 per nm²", "note": "The added atoms lie on the surface, and break none of its back bonds.", "r²SCAN+rVV10": -0.99, "RPBE": -0.82, "rev-vdW-DF2": -0.95, "HSE06": -0.8}, {"member": "Si₀.₅Ge₀.₅(100)-(2×1), with one H on each dimer atom, at 4.9 per nm²", "note": "Back bonds broken in the cell, besides those of the atoms that were exchanged: 12. Added atoms that lie beneath a neighbour: 0. Atoms other than H, N, O, S and halogens that lie over 1.2 Å from the starting places that they best match: 2 Ge (up to 5.2 Å) and 3 Si (up to 4.8 Å; 1 lifted by over 1.5 Å, and at most 2.1). New bonds among the surface's own atoms: 4 Ge–Ge, 3 Si–Si and 3 Ge–Si.", "r²SCAN+rVV10": -0.88, "RPBE": -0.81, "rev-vdW-DF2": -0.93, "HSE06": -0.67}, {"member": "diamond(100)-(2×1), with one H on each dimer atom, at 11.9 per nm²", "note": "The added atoms lie on the surface, and break none of its back bonds.", "r²SCAN+rVV10": 0.89, "RPBE": 1.11, "rev-vdW-DF2": 0.89, "HSE06": 1.1}], "agreement": {"margin": 0.03, "all methods": {"on_each_member's_sign": {"agree": 4, "disagree": 0}, "on_each_pair's_order": {"agree": 5, "disagree": 0, "too_close_to_tell": 1}}, "RPBE against r²SCAN+rVV10": {"on_each_member's_sign": {"agree": 4, "disagree": 0}, "on_each_pair's_order": {"agree": 5, "disagree": 0, "too_close_to_tell": 1}, "mean_difference": 0.135, "mean_absolute_difference_as_percent_of_the_mean_size": 17.6, "mean_absolute_difference_in_changes_between_members_as_percent_of_their_mean_size": 8.7}, "rev-vdW-DF2 against r²SCAN+rVV10": {"on_each_member's_sign": {"agree": 4, "disagree": 0}, "on_each_pair's_order": {"agree": 5, "disagree": 0, "too_close_to_tell": 1}, "mean_difference": -0.005, "mean_absolute_difference_as_percent_of_the_mean_size": 3.3, "mean_absolute_difference_in_changes_between_members_as_percent_of_their_mean_size": 4.5}, "HSE06 against r²SCAN+rVV10": {"on_each_member's_sign": {"agree": 4, "disagree": 0}, "on_each_pair's_order": {"agree": 6, "disagree": 0}, "mean_difference": 0.2, "mean_absolute_difference_as_percent_of_the_mean_size": 26.1, "mean_absolute_difference_in_changes_between_members_as_percent_of_their_mean_size": 1.3}}}, {"quantity": "the rise of the vacuum level over the slab's inside, in eV", "methods_and_checks": [{"for": ["Ge(100)-(2×1), with one H on each dimer atom, at 4.7 per nm²", "Si(100)-(2×1), with one H on each dimer atom, at 5.1 per nm²", "diamond(100)-(2×1), with one H on each dimer atom, at 11.9 per nm²"], "about": "r²SCAN+rVV10, on the lowest structures that a search on learned potentials and DFT's relaxations found. A mean or a change counts from the starting surface. RPBE, rev-vdW-DF2 and HSE06 are single points on the r²SCAN+rVV10 structures and lattice, and of those only rev-vdW-DF2 has dispersion. The cell keeps the untreated lattice, so a modified layer can be strained. Energies have no zero-point, thermal or spin–orbit terms, and none is a barrier. Against measurements, r²SCAN+rVV10 overbound atoms on metals by a mean 12% of their bonds (28% for halogens), where RPBE erred by 5%, and its shifts of levels were off by 38%. Both missed our marks. No binding energy was checked on a semiconductor."}, {"for": ["Si₀.₅Ge₀.₅(100)-(2×1), with one H on each dimer atom, at 4.9 per nm²"], "about": "r²SCAN+rVV10, on the lowest structures that a search on learned potentials and DFT's relaxations found. A mean or a change counts from the starting surface. RPBE, rev-vdW-DF2 and HSE06 are single points on the r²SCAN+rVV10 structures and lattice, and of those only rev-vdW-DF2 has dispersion. The cell keeps the untreated lattice, so a modified layer can be strained. Energies have no zero-point, thermal or spin–orbit terms, and none is a barrier. Against measurements, r²SCAN+rVV10 overbound atoms on metals by a mean 12% of their bonds (28% for halogens), where RPBE erred by 5%, and its shifts of levels were off by 38%. Both missed our marks. No binding energy was checked on a semiconductor. A rebuilt layer's shift of levels depends on the structure that its search ended in, which all the methods share. In 76 such layers a second search moved it by a mean 22% (0.24 eV) in r²SCAN+rVV10, and by up to 2 eV, with a change of sign. It moved 78 plain overlayers' shifts by a mean 4%, and seven of those by 0.05 to 0.5 eV."}], "members": [{"member": "Ge(100)-(2×1), with one H on each dimer atom, at 4.7 per nm²", "r²SCAN+rVV10": 1.8, "RPBE": 1.69, "rev-vdW-DF2": 1.72, "HSE06": 1.9}, {"member": "Si(100)-(2×1), with one H on each dimer atom, at 5.1 per nm²", "r²SCAN+rVV10": 1.19, "RPBE": 1.12, "rev-vdW-DF2": 1.15, "HSE06": 1.28}, {"member": "Si₀.₅Ge₀.₅(100)-(2×1), with one H on each dimer atom, at 4.9 per nm²", "r²SCAN+rVV10": 0.9, "RPBE": 0.81, "rev-vdW-DF2": 0.85, "HSE06": 0.93}, {"member": "diamond(100)-(2×1), with one H on each dimer atom, at 11.9 per nm²", "r²SCAN+rVV10": 3.3, "RPBE": 3.16, "rev-vdW-DF2": 3.2, "HSE06": 3.49}], "agreement": {"margin": 0.03, "all methods": {"on_each_member's_sign": {"agree": 4, "disagree": 0}, "on_each_pair's_order": {"agree": 6, "disagree": 0}}, "RPBE against r²SCAN+rVV10": {"on_each_member's_sign": {"agree": 4, "disagree": 0}, "on_each_pair's_order": {"agree": 6, "disagree": 0}, "mean_difference": -0.102, "mean_absolute_difference_as_percent_of_the_mean_size": 5.7, "mean_absolute_difference_in_changes_between_members_as_percent_of_their_mean_size": 2.9}, "rev-vdW-DF2 against r²SCAN+rVV10": {"on_each_member's_sign": {"agree": 4, "disagree": 0}, "on_each_pair's_order": {"agree": 6, "disagree": 0}, "mean_difference": -0.0675, "mean_absolute_difference_as_percent_of_the_mean_size": 3.8, "mean_absolute_difference_in_changes_between_members_as_percent_of_their_mean_size": 2.7}, "HSE06 against r²SCAN+rVV10": {"on_each_member's_sign": {"agree": 4, "disagree": 0}, "on_each_pair's_order": {"agree": 6, "disagree": 0}, "mean_difference": 0.103, "mean_absolute_difference_as_percent_of_the_mean_size": 5.7, "mean_absolute_difference_in_changes_between_members_as_percent_of_their_mean_size": 6.3}}}]}